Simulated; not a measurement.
{"formula": "Fe4CoIr5", "space_group": "Pmmm", "property": "altermagnetism and spin splitting", "method": {"name": "r²SCAN", "program": "dft", "known_error": "Its classing of a given order agreed with a second analysis for all 137 antiferromagnets in our tests, so it is as sure as the calculated order and structure."}, "notes": ["The values leave out spin–orbit coupling.", "The remaining notes are on the crystal's structure and ground state.", "r²SCAN puts the magnetic metals Cr, Fe and Co too low in energy beside many of their compounds, so one that has been made can seem unstable, most of all where that element is among its competing phases.", "r²SCAN can give a metal moments that are too large, or that the real one lacks, and can choose the wrong order."], "values": {"is_altermagnet": false, "largest_spin_moment_within_a_sphere_μB": 3.26}, "structure": {"cell": {"a": 2.786, "b": 3.421, "c": 13.89}, "sites": [["Fe", "2q", 0, 0, 0.1944], ["Fe", "2q", 0, 0, 0.3982], ["Co", "1a", 0, 0, 0], ["Ir", "1h", 0.5, 0.5, 0.5], ["Ir", "2t", 0.5, 0.5, 0.0983], ["Ir", "2t", 0.5, 0.5, 0.2985]], "relaxed_in": "r²SCAN", "starting_structure": "a calculated one from the Alexandria database"}, "ground_state": {"method": "r²SCAN", "program": "dft", "energy_above_hull_meV_per_atom": 28, "magnetic_order": "antiferromagnetic"}, "notes_on_the_results": {"notes": ["In the calculated order, spins are parallel out to 2.70 Å, and opposed in all of the Co–Co pairs at 2.79 Å and in all of the Fe1–Fe1 pairs at 2.79 Å. An element's sites are numbered as they come in the structure. The real crystal's pattern can be another.", "It isn't an altermagnet, since a translation takes one spin's atoms to the other's, which makes the two spins' bands the same at every k-point. None of the orders that were searched is one.", "The remaining notes are on the crystal's structure and ground state.", "The crystal's relaxation began in space group P4/mmm with 10 atoms in the primitive cell, and didn't keep that symmetry."]}}